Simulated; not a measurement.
{"property": "binding of a point defect to a dislocation", "host": "Si", "host_structure": "diamond-cubic", "dislocation": "perfect screw dislocation", "burgers_vector": "1/2⟨110⟩, 3.85 Å long", "line": "⟨110⟩", "form": "glide set, reconstructed with a double period, which in r²SCAN lies 0.08 eV/Å above the lowest form found", "defect": "Ni in place of Si", "series": ["Substitutes for Si, and its vacancy, at the perfect screw dislocation (glide set) in Si, by defect", "Ni in place of Si at the dislocations of Si, by dislocation", "Substitutional Ni at the perfect screw dislocation (glide set) in diamond-cubic elements, by host"], "definition": "The defect's energy in the perfect crystal less that at its best place found at the core, each over the same cell without it, so that a positive value means attraction. The defect is defined by the atoms added and removed, and may take any shape. The main value has the Fermi level at the middle of each method's own gap, and on each side the charge that HSE06 makes stable there, among those found. The cores' own bands keep their filling.", "cell": "A periodic cell of 576 atoms, 15.4 Å long along the line, has two straight dislocations of opposite sign. Each lies 19 Å from the nearest other, and the cell was strained to cancel its mean stress, except along the line. They were begun undissociated, and the cell is too small for widely split partials. One dislocation takes the defect.", "method": "Plane-wave PAW DFT in our DFT code, at 0 K, with no vibrations or spin–orbit coupling. Every run has a cutoff of 330 eV (the middle of its fade, and below the program's default for many elements) and Gaussian smearing of 0.01 eV. r²SCAN relaxed the structures, at its own lattice. The values in HSE06 and a dielectric-dependent r²SCAN hybrid (8.5% exact exchange, which is 1/ε∞ in r²SCAN) are single points on those. Each supercell's energy follows our DFT code's search for lower electronic states, magnetic ones included. The reference is a perfect supercell of 576 atoms with the same length along the line. Forces are under 0.02 eV/Å, at the k-point (¼, ¼, ¼). Charged cells have Kumagai and Oba's correction, with r²SCAN's static permittivity (a mean of 11.7), and the two cells are aligned by the potential at the atoms farthest from the cores. A charge counts only where our own test finds its carriers bound to the defect, and not spread through the cell or along a core. A carrier that only a hybrid's own relaxation would trap is missed.", "search": "At the core the learned potential PET-OMat made 63 relaxations, from unlike sites and from random leaps. At each charge of the main search another learned potential relaxed 43 starts. DFT relaxed 16 structures: the lowest of those and some sites picked for their strain or bonding, and at other charges its own lowest and some with a bond opened. The perfect crystal was searched likewise, with 11 in DFT.", "known_errors": "This kind of calculation missed its small check against measurements. In Si, r²SCAN binds neutral O 44% and neutral B 90% more strongly than measured, and neutral Au 53% more weakly, though measurements average over sites. A weaker check of sites, mostly against images of nitride alloys, passed with 9 of 10: in eight cases in GaN, AlN and diamond (four from one experiment) r²SCAN puts the solute on the observed side of the core, as its size alone would, and in GaN it picks the dislocation that gathers more Al, but not the one that gathers more Mg. Binding energies in other hosts, and the charge levels, are unchecked. In 15 repeats, a cell with 1.8 times the atoms changed r²SCAN's binding by 0.025 eV (3%) on average, and by up to 0.08 eV (20%) for a charged dopant in GaAs. In 5, a longer line changed it by 0.016 eV (1%) on average. In 29 random cases, two searches from different seeds, one twice as wide and neither with exchanges of atoms, gave main values within 0.05 eV in 25. For a vacancy and an interstitial in SiC they differed by 0.6 and 0.7 eV (19 and 66%). In 6 cases the energy at some charge differed by over 0.1 eV, so the other charges and the levels are less sure. On 67 bindings in 14 semiconductors, r²SCAN in VASP differed by 0.024 eV (2%) on average, and at most by 0.18 eV (43%), for Cu in InP. That leaves out five in which VASP ended in another spin state, and those in which it gave no value. In 58 tests of r²SCAN, PBEsol and RPBE on small cells, these settings gave forces within 0.5% of those at 600 eV with the default cores.", "charge": {"at_the_core": 0, "in_the_perfect_crystal": -1}, "binding_energy_eV": {"r²SCAN": 1.52, "HSE06": 1.72, "dielectric-dependent r²SCAN hybrid": 1.55}, "agreement": "All find attraction. They span 0.20 eV, or 13% of their mean size.", "by_charge": {"+2": {"r²SCAN at the core": "leaves holes in a band", "r²SCAN in the perfect crystal": "4 Si at 2.27 Å, 0.0 μB, and metastable, as freeing carriers to a band gains 0.09 eV"}, "+1": {"r²SCAN at the core": "not calculated", "r²SCAN in the perfect crystal": "4 Si at 2.26–2.27 Å, 1.0 μB"}, "0": {"r²SCAN at the core": "4 Si at 2.27–2.30 Å, 0.0 μB", "r²SCAN in the perfect crystal": "4 Si at 2.23–2.26 Å, 0.0 μB", "binding_eV": {"r²SCAN": 1.49, "HSE06": 1.72}}, "−1": {"r²SCAN at the core": "4 Si at 2.24–2.29 Å, 1.0 μB", "r²SCAN in the perfect crystal": "4 Si at 2.25 Å, 3.0 μB", "binding_eV": {"r²SCAN": 1.33, "HSE06": 1.45}}, "−2": {"r²SCAN at the core": "leaves electrons in a band", "r²SCAN in the perfect crystal": "4 Si at 2.22–2.23 Å, 2.0 μB, and metastable, as freeing carriers to a band gains 0.14 eV"}}, "charge_levels": {"about": "Transitions between the charges that count, in eV above the perfect crystal's valence edge, so with no shallow, hydrogen-like ones. HSE06 has only the charges that r²SCAN makes stable in or near its gap, at the core or in the crystal. The core's are given only within the window in which the clean core stays neutral, as judged by the clean array's bands and by opening a bond to trap two carriers.", "r²SCAN": {"crystal's_gap": 0.77, "in_the_perfect_crystal": {"+1/0": 0.09, "0/−1": 0.42}, "window": [0.21, 0.57], "at_the_core": "none found", "binding_eV_with_the_Fermi_level_at_the_window's_ends": [1.49, 1.34]}, "HSE06": {"crystal's_gap": 1.15, "in_the_perfect_crystal": {"+1/0": 0.12, "0/−1": 0.57, "−1/−2": 1.09}, "window": [0.22, 0.95], "at_the_core": {"0/−1": 0.85}, "binding_eV_with_the_Fermi_level_at_the_window's_ends": [1.72, 1.45]}}, "by_place": {"about": "r²SCAN's binding at each unlike place that it relaxed, with the charge 0 there and in the perfect crystal.", "columns": ["x from the core's middle (Å)", "y", "the clean site's volume (% over the crystal's)", "nearest atoms", "binding (eV)"], "rows": [[-2.7, -0.4, 4.8, "4 Si at 2.27–2.30 Å", 1.49], [0.5, -2.7, 4.9, "4 Si at 2.27–2.29 Å", 1.44], [-3.8, 0.5, -3.7, "4 Si at 2.21–2.27 Å", 1.2], [0.9, -0.4, 4.7, "4 Si at 2.24–2.42 Å", 1.18], [0.6, -0.7, 4.5, "4 Si at 2.24–2.42 Å", 1.17], [-9.3, -9.8, 0.1, "4 Si at 2.25–2.26 Å, with 2 μB, for 0 in the crystal", 0.05, "between the dislocations"]]}, "structures_in_r²SCAN": {"about": "Of the main states. Atoms are given in Å from the guest, with z along the line, and at the core y normal to {111}. The crystal's nearest neighbours are 2.36 Å apart. A Löwdin charge depends on its basis, and suits only a comparison of the two places.", "clean_core": {"period_ang": 7.7, "in_7.70_ang_of_line": {"rings_of_3_4_5_or_7_atoms": {"5": 4, "7": 8}, "atoms_without_their_four_usual_neighbours": {}}, "shortest_and_longest_bonds_ang": {"Si–Si": [2.29, 2.52]}, "least_and_greatest_bond_angle_deg": [92, 126]}, "at_the_core": {"ang_from_the_core's_middle": 2.7, "clean_site's_Voronoi_volume_percent_over_the_crystal's": 4.8, "clean_site's_neighbours": {"Si": 4}, "electron's_potential_energy_at_the_clean_site_over_the_far_atoms'_eV": -0.12, "nearest_atoms": "4 Si at 2.27–2.30 Å", "ang_off_its_site": 0.18, "host_atoms_that_moved_over_0.3_bonds": 0, "Lowdin_charge_e": 0.48, "moment_added_to_the_cell_muB": 0.0, "atoms": ["Ni 0.00 0.00 0.00", "Si -1.15 0.59 1.86", "Si 1.73 1.03 -1.09", "Si -0.12 -2.12 0.88", "Si -1.14 0.94 -1.76", "Si 1.04 -2.89 -1.02", "Si 3.28 -0.08 0.41", "Si -1.28 3.03 1.59", "Si -0.24 0.11 -3.74", "Si -3.38 0.09 -1.69", "Si -0.06 -2.20 -3.14", "Si -2.27 -3.06 0.60", "Si 2.00 3.30 -0.67", "Si -0.27 0.01 4.02", "Si -3.44 0.02 2.09", "Si 3.30 -2.31 -0.46", "Si 1.88 1.01 -3.55", "Si -1.30 3.26 -2.21", "Si 0.90 3.90 1.38"]}, "in_the_perfect_crystal": {"nearest_atoms": "4 Si at 2.25 Å", "ang_off_its_site": 0.0, "host_atoms_that_moved_over_0.3_bonds": 0, "Lowdin_charge_e": 0.61, "moment_added_to_the_cell_muB": 3.0, "guest's_Hirshfeld_moment_muB": 1.0, "charge_correction_eV": 0.07, "atoms": ["Ni 0.00 0.00 0.00", "Si 0.00 2.25 0.00", "Si 1.06 -0.75 -1.84", "Si 1.06 -0.75 1.84", "Si -2.12 -0.75 0.00", "Si -1.10 3.12 -1.90", "Si 3.30 -0.01 -1.92", "Si -3.31 -0.01 -1.90", "Si 3.30 -0.01 1.92", "Si -1.10 3.13 1.90", "Si -3.31 -0.01 1.90", "Si 2.19 3.13 0.00", "Si 1.11 -3.11 -1.92", "Si 1.11 -3.11 1.92", "Si 0.01 -0.01 3.82", "Si -2.22 -3.11 0.00", "Si 0.01 -0.01 -3.82"]}}, "run_times": ["r²SCAN relaxation of the host alone in the dipole's cell, with a search for lower electronic states, in our DFT code (576 atoms): 301 s on 32 vCPUs (AMD EPYC).", "a search of a defect's sites and shapes, with the learned potential PET-OMat, 2 runs (576 atoms): 108 to 218 s each on 16 vCPUs (AMD EPYC).", "r²SCAN relaxation of the defect in the dipole's cell, with a search for lower electronic states, in our DFT code, 16 runs (576 atoms): 45 to 81 s each on one H100.", "relaxations with a learned potential, and not DFT, 9 runs (576 atoms): 5 to 9 s each on one shared H100.", "r²SCAN relaxation of the host after the guest has left, in the dipole's cell, with a search for lower electronic states, in our DFT code (576 atoms): 26 s on one H100.", "HSE06 single point of the defect in the dipole's cell, with a search for lower electronic states, in our DFT code, 2 runs (576 atoms): 78 to 94 s each on one H100.", "HSE06 single point of the host alone in the dipole's cell, with a search for lower electronic states, in our DFT code (576 atoms): 44 s on one H200.", "r²SCAN relaxation of carriers that the clean core traps, in the dipole's cell, with a search for lower electronic states, in our DFT code, 2 runs (576 atoms): 362 to 719 s each on 32 vCPUs (AMD EPYC).", "dielectric-dependent r²SCAN hybrid single point of the defect in the dipole's cell, with a search for lower electronic states, in our DFT code (576 atoms): 81 s on one H100.", "dielectric-dependent r²SCAN hybrid single point of the host alone in the dipole's cell, with a search for lower electronic states, in our DFT code (576 atoms): 59 s on one H200.", "r²SCAN relaxation of the host alone in the perfect supercell, with a search for lower electronic states, in our DFT code (576 atoms): 321 s on 32 vCPUs (AMD EPYC).", "r²SCAN relaxation of the defect in the perfect supercell, with a search for lower electronic states, in our DFT code, 11 runs (576 atoms): 51 to 112 s each on one H100.", "HSE06 single point of the defect in the perfect supercell, with a search for lower electronic states, in our DFT code, 5 runs (576 atoms): 77 to 140 s each on one H100.", "HSE06 single point of the host alone in the perfect supercell, with a search for lower electronic states, in our DFT code (576 atoms): 47 s on one H100.", "dielectric-dependent r²SCAN hybrid single point of the defect in the perfect supercell, with a search for lower electronic states, in our DFT code (576 atoms): 77 s on one H100.", "dielectric-dependent r²SCAN hybrid single point of the host alone in the perfect supercell, with a search for lower electronic states, in our DFT code (576 atoms): 56 s on one H200."]}